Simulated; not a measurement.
{"formula": "FeB", "space_group": "Pnma", "property": "relaxed structure and ground state", "method": {"name": "r²SCAN0", "program": "dft", "in_general": "The crystal is relaxed with density functional theory in a plane-wave PAW code, using r²SCAN0, a hybrid of r²SCAN with a quarter of exact exchange, with spin. DFT starts from a learned potential's guess (PET-MAD or PET-OMat) where that lies near the starting structure, and from the starting structure too where the guess goes far. A few collinear magnetic orders are tried wherever a moment survives, and the relaxation keeps the starting symmetry unless such an order lowers it. All this is at 0 K, for perfectly ordered crystals, without zero-point energy, spin–orbit coupling, a Hubbard U or long-range dispersion forces. Here r²SCAN relaxes each crystal first and searches its magnetic orders. r²SCAN0 then relaxes it again on a coarser k-mesh, and its energy is corrected to the usual mesh by the change that r²SCAN shows between the two. In HSE06, where we tested it, that leaves an error of about 2 meV per atom in an insulator, and up to 20 in a metal. Where both functionals give a crystal no moments and a gap of over 0.15 eV, and r²SCAN shows that the coarser mesh displaces its structure, that is corrected in the same way.", "caveats": ["In a magnetic alloy or element, r²SCAN0 has several states of the d orbitals, and one of lower symmetry may lie below this one. In our tests in HSE06 one did in four of eight such metals, by 0.04 to 0.21 eV per atom. Opposed spins can themselves lower the symmetry and reach such a state, so the difference between the two orders may be off by as much."]}, "notes": ["In a magnetic alloy or element, r²SCAN0 has several states of the d orbitals, and one of lower symmetry may lie below this one. In our tests in HSE06 one did in four of eight such metals, by 0.04 to 0.21 eV per atom. Opposed spins can themselves lower the symmetry and reach such a state, so the difference between the two orders may be off by as much.", "r²SCAN0 began from r²SCAN's result, and ran on a coarser k-mesh. Its energy is corrected to the usual mesh by the change that r²SCAN shows between the two, which in a metal leaves it uncertain by 5 to 20 meV per atom."], "values": {"volume_Å3_per_atom": 8.92, "density_g_per_cm3": 6.2, "formation_energy_eV_per_atom": -0.153, "band_gap_eV": 0.0, "magnetic_order": "ferromagnetic", "net_spin_moment_μB_per_formula_unit": 2.99, "largest_atomic_spin_moment_μB": 3.16}, "structure": {"cell": {"a": 5.634, "b": 2.962, "c": 4.276}, "sites": [["Fe", "4c", 0.1652, 0.25, 0.1121], ["B", "4c", 0.0293, 0.25, 0.5893]], "relaxed_in": "r²SCAN0", "starting_structure": "a measured one from the Crystallography Open Database", "before_relaxation": {"space_group": "Pnma", "cell": {"a": 5.502, "b": 2.948, "c": 4.06}, "sites": [["Fe", "4c", 0.1771, 0.25, 0.1199], ["B", "4c", 0.0363, 0.25, 0.6141]]}}, "measured": ["Measured at 300 K: a = 5.502 Å, b = 2.948 Å and c = 4.060 Å (Bocarsly et al., Chemistry of Materials, 2019; COD 4003012). The relaxed volume is 8.4% larger. In the measured cell, the relaxed fractional coordinates put every atom within 0.11 Å of its measured place."], "notes_on_the_results": {"notes": ["Relaxed FeB: space group Pnma, 8 atoms in the primitive cell, 8.92 Å³ per atom, 6.20 g/cm³", "Neighbours: Fe has 7 B at 2.18 to 2.36 Å and 6 Fe (2 at 2.56 and 4 at 2.77 Å). B has 2 B at 1.70 Å (121° apart) and 7 Fe at 2.18 to 2.36 Å.", "Formation energy: −0.153 eV per atom, from ferromagnetic bcc Fe (space group Im-3m) and α-rhombohedral B (space group R-3m).", "Magnetism: ferromagnetic, with a net moment of 2.99 μB per formula unit (μ₀M = 1.953 T). The moments within atomic spheres, whose radii are about 0.4 of each atom's shortest bond and so grow with it, are Fe 3.16 μB. r²SCAN searched the magnetic orders from 21 collinear starts, and its best with opposed spins was then relaxed in r²SCAN0 too. In r²SCAN0 that lies 130 meV per Fe above parallel spins, give or take 40 on these k-meshes. In r²SCAN itself, the best order with opposed spins lies 10.5 meV per Fe below parallel spins.", "r²SCAN had relaxed the crystal to 8.13 Å³ per atom.", "Band gap (r²SCAN0): none, so it is a metal."]}, "run_times": {"this_calculation": ["r²SCAN single point, 18 runs (8 atoms): from 4 s (144 k-points, spin-polarised) to 10 s (490 k-points, spin-polarised, light settings) on 4 vCPUs (AMD EPYC), summing to 2.2 min.", "r²SCAN single point, 18 runs (spin-polarised): from 4 s (16 atoms, 288 k-points, light settings) to 27 s (8 atoms, 1,296 k-points) on 16 vCPUs, summing to 3.4 min.", "r²SCAN relaxation, 4 runs (spin-polarised): from 5 s (8 atoms, 630 k-points, 8 steps) to 33 s (8 atoms, 1,296 k-points, 5 steps) on 16 vCPUs, summing to 67 s.", "r²SCAN0 single point, 6 runs (spin-polarised): from 3.4 min (8 atoms, 288 k-points) to 22 min (16 atoms, 144 k-points) on 16 vCPUs, summing to 54 min.", "r²SCAN0 relaxation, 2 runs (spin-polarised, 11 steps): 19 min (8 atoms, 288 k-points) and 2.3 h (16 atoms, 144 k-points) on 16 vCPUs (Intel Xeon).", "Together these used 58 vCPU-hours."]}}